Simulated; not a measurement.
{"formula": "BaSb2O6", "space_group": "P-31m", "property": "point defect", "of": {"defect": "interstitial Sb"}, "method": {"name": "HSE06 supercell at one k-point, with the atoms held where r²SCAN left them after a search in PBEsol, and corrected for its size", "program": "VASP 6.6.1, with our DFT code for the band gap and the permittivities, and pydefect 0.10.1 for the correction", "known_error": "This sort of defect wasn't checked systematically, but donors' levels deeper than 0.1 eV were 0.3 eV from measured ones on average, and anion vacancies' 0.5 eV."}, "notes": ["Charges from +5 to +1 were calculated, in a supercell of 72 atoms whose images lie 10.6 Å apart. There, at one mean-value k-point, away from Γ, VASP relaxed 19 defect structures with PBEsol, and then, with r²SCAN, the best at each charge that the defect held. A relaxation stops, often at its first step in the second functional, once it is predicted to gain under 4 meV more in the first or 8 meV in the second, and that gain is counted. One that runs out of steps may have up to 50 meV left. The size correction (after Kumagai and Oba) uses a static permittivity of 7.7 to 10.1 by axis.", "Each charge's spin was chosen at a k-point that splits degenerate levels, and in PBEsol unless another came close there, so a higher one may be the true one. Only its likeliest places were calculated, so a lower one may have been missed. Only the nearest neighbours are listed, so longer bonds may be left out.", "The remaining notes are on the crystal's structure and ground state.", "The gap in r²SCAN is typically 20 to 30% too narrow, by our tests."], "caution": "The crystal's structure or ground state is in some doubt; see the notes after the results.", "structure": {"cell": {"a": 5.323, "c": 5.808}, "sites": [["Ba", "1a", 0, 0, 0], ["Sb", "2d", "1/3", "2/3", 0.5], ["O", "6k", 0.3851, 0, 0.6928]], "relaxed_in": "r²SCAN", "starting_structure": "a measured one from the Crystallography Open Database"}, "values": {"host_band_gap_eV": 4.83, "stable_charges": [5, 3, 2, 1, 0], "further_charges_may_be_stable": true, "transition_levels": [{"charges": "+5/+3", "above_valence_band_eV": 1.86, "below_conduction_band_eV": 2.97}, {"charges": "+3/+2", "above_valence_band_eV": 2.97, "below_conduction_band_eV": 1.86}, {"charges": "+2/+1", "above_valence_band_eV": 3.14, "below_conduction_band_eV": 1.69}, {"charges": "+1/0", "above_valence_band_eV": 4.76, "below_conduction_band_eV": 0.07, "kind": "shallow donor"}]}, "ground_state": {"method": "r²SCAN", "program": "our DFT code", "energy_above_hull_meV_per_atom": 0, "magnetic_order": "none"}, "notes_on_the_results": {"notes": ["VASP then ran HSE06 on five of the defect's structures and on the perfect cell, with the atoms held. Those are the states that were stable in r²SCAN or might become so, and the hybrid hasn't tested any other charge. The valence-band top is the perfect cell's highest level, moved by r²SCAN's step from its k-point to the true top, and the gap of 4.8 eV is HSE06's by our DFT code. These values leave out spin–orbit coupling, which hardly changes the ground state's gap.", "As the Fermi level rises through the gap, the defect's charge goes from +5 to +3, then +2, then +1, then 0. (+5/+3) lies 1.86 eV above the valence-band top and 2.97 eV below the conduction-band bottom. It takes more than one electron at once (negative U), and there the charge +4 lies 1.22 eV higher. (+3/+2) lies 2.97 eV above the valence-band top and 1.86 eV below the conduction-band bottom. (+2/+1) lies 3.14 eV above the valence-band top and 1.69 eV below the conduction-band bottom. (+1/0) is shallow: no supercell had that charge, and a hydrogen-like model with a calculated band mass of 0.43 free-electron masses binds it by roughly 0.068 eV. No negative state was found to be stable in the gap.", "Counting from the valence-band top, the study from r²SCAN's energies, in the same gap, has (+5/+3) at 1.69 eV; (+3/+2) at 3.00 eV; (+2/+1) at 3.21 eV; (+1/0) shallow, about 0.068 eV from the conduction-band bottom by a hydrogen-like model.", "At a charge of +3, it has 6 O at 2.30 to 2.36 Å. At a charge of +2, with one unpaired electron and 63% of the atoms' spin on one Sb, it has 5 O at 2.22 to 2.60 Å. At a charge of +1, it has 3 O at 2.07 Å. At a charge of +5, it has 6 O at 2.01 Å, and 4 O atoms have moved 1.0 to 1.1 Å towards it.", "No run was made at a charge of 0, so a deeper state there isn't ruled out. No run was made at a negative charge, since the search stops where PBEsol shows no level of the defect's own for more electrons, so such a state isn't ruled out. At a charge of +5 the correction for the cell's size is 3.9 eV. It takes the charge as a point, and hasn't been tested here at so high a charge, so what rests on that state is less sure than usual. No search was made for a distortion that traps its electron on the host's atoms, and one so light is taken to stay free.", "A shallow level's depth isn't the hybrid's own, since the model takes its mass and permittivity from the study in r²SCAN. The charge +2 is stable by only 0.08 eV, which is within this method's error, so it may not be stable at all. HSE06 often makes so wide a gap too narrow, by a few tenths of an eV or, in the widest, by over 2 eV, so levels may lie further from one edge or both than is given, and one just inside the true gap may be missed.", "The remaining notes are on the crystal's structure and ground state.", "Learned potentials relaxed some other structures of this formula and put them higher, and DFT didn't calculate them, so one may still be lower."]}, "run_times": {"this_property": ["Our DFT code, r²SCAN single point (9 atoms, 81 k-points): 6 s on 4 vCPUs (AMD EPYC).", "Our DFT code, HSE06 single point with band energies (9 atoms, 4×4×4 k-mesh, bands at 2 k-points): 26 s on 16 vCPUs (AMD EPYC).", "Our DFT code, r²SCAN single point with band energies (9 atoms, 180 k-points, bands at 4 k-points): 10 s on 4 vCPUs (AMD EPYC).", "Our DFT code, r²SCAN DFPT Γ-point phonons, permittivity and Born charges with their ground state (9 atoms, 81 k-points, further k-points of its own for the field's response): 18 s on 16 vCPUs (AMD EPYC).", "pydefect, finite-size charge corrections, 29 runs: 2 to 4 s each on 4 vCPUs (AMD EPYC), summing to 87 s.", "Its runs, timed or not, include those on the perfect crystal, and the semilocal search for the defect's structures."]}}